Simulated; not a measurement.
{"formula": "Zr5Te6", "space_group": "P-3m1", "property": "lattice thermal conductivity", "of": {"temperature_K": 300}, "method": {"name": "the phonons' Boltzmann equation with three-phonon, four-phonon and isotope scattering but none by electrons, and wave-like tunnelling between branches, on forces from r²SCAN+rVV10", "program": "The DFT code, phono3py 4.13 and FourPhonon 1.3, with our own scripts for the force constants", "known_error": "In our test on six metals, against the lattice's part in published calculations that have the electrons' scattering, three came within 15% and three were about 2 to 4 times too high, and four carbides and nitrides that we checked for their high values were 4 to 9 times too high."}, "notes": ["The conductivity is a mean over directions, for the perfect lattice as it is at 0 K, whether or not that survives to this temperature.", "The force constants were fitted to the forces in 44 randomly displaced supercells, without the long-range forces of Born charges, which need a gap.", "The strongest bonds set the cubic forces' share, which says little of a loosely held atom.", "The carriers' medians are weighted by the heat that each mode carries, and that of the free path needn't be the product of the other two. These medians follow whichever modes still carry the heat, so more scattering can raise them.", "Branches are counted from the lowest at each wavevector.", "The phonons' mesh has 175 wavevectors, and a listed mode's share of the heat is that of all its equivalent wavevectors together. The modes nearest Γ also stand for the longer waves that the mesh misses, so their shares, and those of the lowest frequencies, depend on the mesh.", "Tunnelling between branches is in the conductivity, and is left out of the shares of the heat and of the medians.", "The grains' walls are taken to scatter every phonon.", "An element's sites are numbered in the order in which the structure lists them.", "The heat capacity and the diffusivity too are the vibrations' alone.", "The supercells' electrons are smeared by 0.2 eV, which weakens any anomaly that comes from the Fermi surface.", "Wavevectors q are in the reciprocal axes of the conventional cell.", "The values leave out spin–orbit coupling."], "caution": "Some of these results are doubtful; see the notes after them.", "values": {"conductivity_W_per_m_K": 1.4, "conductivity_by_axis_W_per_m_K": null, "isotopically_pure_conductivity_W_per_m_K": 1.4, "conductivity_in_100_nm_grains_W_per_m_K": 1.0, "frequency_below_which_heat_is_carried_in_100_nm_grains_cm-1": {"50%": 50, "90%": 112}, "percent_of_heat_by_the_lowest_three_branches_in_100_nm_grains": 37, "lattice_thermal_diffusivity_mm2_per_s": 0.89, "isochoric_heat_capacity_MJ_per_m3_K": 1.54, "heat_carriers": {"median_free_path_nm": 19, "median_speed_km_per_s": 2.1, "median_lifetime_ps": 9.1, "percent_of_heat_capacity_that_carries_half_the_heat": 0.37}, "frequency_below_which_heat_is_carried_cm-1": {"50%": 28, "90%": 100}, "percent_of_heat_by_frequency_cm-1": {"0 to 20": 24, "20 to 40": 33, "40 to 60": 14, "60 to 80": 12, "80 to 100": 7, "100 to 120": 5, "120 to 140": 3, "over 140": 2}, "percent_of_heat_by_branch": {"1": 19, "2": 12, "3": 24, "4": 4, "5": 1, "6": 5, "7 to 99": 34}, "modes_that_carry_the_most_heat": [{"branch": 3, "at": "q = (1/5, 0, 0)", "equivalent_wavevectors": 6, "frequency_cm-1": 27, "speed_km_per_s": 3.8, "lifetime_ps": 28, "percent_of_heat": 10.7}, {"branch": 3, "at": "q = (0, 0, 1/7)", "equivalent_wavevectors": 2, "frequency_cm-1": 27, "speed_km_per_s": 3.9, "lifetime_ps": 62, "percent_of_heat": 9.6}, {"branch": 1, "at": "q = (1/5, 0, 0)", "equivalent_wavevectors": 6, "frequency_cm-1": 15, "speed_km_per_s": 2.2, "lifetime_ps": 64, "percent_of_heat": 8.9}, {"branch": 1, "at": "q = (1/5, 0, 1/7)", "equivalent_wavevectors": 6, "frequency_cm-1": 19, "speed_km_per_s": 1.9, "lifetime_ps": 48, "percent_of_heat": 4.3}, {"branch": 2, "at": "q = (1/5, 0, 0)", "equivalent_wavevectors": 6, "frequency_cm-1": 20, "speed_km_per_s": 2.8, "lifetime_ps": 20, "percent_of_heat": 4.2}, {"branch": 1, "at": "q = (0, 1/5, 1/7)", "equivalent_wavevectors": 6, "frequency_cm-1": 18, "speed_km_per_s": 1.8, "lifetime_ps": 45, "percent_of_heat": 3.6}, {"branch": 2, "at": "q = (1/5, 0, 1/7)", "equivalent_wavevectors": 6, "frequency_cm-1": 24, "speed_km_per_s": 2.5, "lifetime_ps": 21, "percent_of_heat": 3.3}, {"branch": 6, "at": "q = (1/5, 0, 1/7)", "equivalent_wavevectors": 6, "frequency_cm-1": 44, "speed_km_per_s": 4.0, "lifetime_ps": 4.3, "percent_of_heat": 1.7}], "heat_capacity_weighted_anharmonic_linewidth_percent_of_frequency": 2.5, "cubic_forces_at_classical_thermal_displacements_percent_of_harmonic": 17, "four_phonon_percent_of_heat_carrying_phonons_scattering": 10, "tunnelling_percent_of_conductivity": 22}, "structure": {"cell": {"a": 11.764, "c": 7.111}, "sites": [["Zr", "1a", 0, 0, 0], ["Zr", "2d", "1/3", "2/3", 0.4888], ["Zr", "6g", 0.2976, 0, 0], ["Zr", "6h", 0.3634, 0, 0.5], ["Te", "6i", 0.1068, 0.8932, 0.2898], ["Te", "6i", 0.2244, 0.7756, 0.7546], ["Te", "6i", 0.441, 0.559, 0.2083]], "relaxed_in": "r²SCAN+rVV10", "starting_structure": "a calculated one from the Materials Project"}, "ground_state": {"method": "r²SCAN+rVV10", "program": "dft", "energy_above_hull_meV_per_atom": 21, "magnetic_order": "none"}, "notes_on_the_results": {"notes": ["The values by direction aren't settled, since the mesh of phonons is too coarse for them.", "In r²SCAN+rVV10 the crystal has no gap, or one of under 0.1 eV. Heat that electrons carry, which is most of a good metal's, is left out, and so is their scattering of phonons. In our test, InAs, InSb and black phosphorus, whose calculated gaps are under 0.1 eV, came within 13% of their measured conductivities. Cu, TiC and θ-TaN came within 15% of the lattice's part in published calculations that have that scattering, but W was 4 times as high. Al was about 2 to 3.5 times as high as published even without it. TiN, HfN, TaC and NbC, which were checked for their high values, were 4 to 9 times as high as published lattice parts.", "The conductivity would be 10% higher without four-phonon scattering, and unchanged in the relaxation-time approximation.", "Our own correction for the longest sound waves, which phono3py's mesh samples poorly, gives 15% of the conductivity.", "Tunnelling isn't calculated again for the mean values without four-phonon scattering, with one isotope of each element and in grains, but is held at 0.30 W/(m K).", "By the fitted force constants, the lowest optical mode at Γ is 43 cm⁻¹, moving the atoms mostly perpendicular to c, with 54% of its kinetic energy on Zr (41% on Zr4) and 46% on Te (18% on Te3 and 15% on Te2); and the lowest mode of the waves that double the cell, at L, is 25 cm⁻¹, with 51% of its kinetic energy on Te (39% on Te2 and 10% on Te3) and 49% on Zr (42% on Zr4). Under 40 cm⁻¹ the fit can be off by tens of cm⁻¹, and can hide a weak instability.", "In its harmonic spectrum, by frozen waves, a mode at Γ or on the zone's boundary is too soft, beside the calculation's noise, to be sure of its frequency or that it's real."]}, "run_times": {"this_property": ["Drawing of randomly displaced supercells: 2 s on 4 vCPUs (AMD EPYC).", "r²SCAN+rVV10 single point, 48 runs: from 84 s (99 atoms, 12 k-points) to 8.3 min (165 atoms, 12 k-points) on 16 vCPUs (AMD EPYC), summing to 3.0 h.", "phono3py and FourPhonon, phonon Boltzmann transport with three-phonon scattering and randomly sampled four-phonon processes, after a fit of force constants to given forces (33 atoms, 175 three-phonon q-points): 5.0 min on 16 vCPUs (Intel Xeon).", "Together these used 49 vCPU-hours."]}}